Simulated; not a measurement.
{"formula": "AlPaGeO6", "space_group": "P-31c", "property": "refractive index and optical absorption", "method": {"name": "r²SCAN by independent particles, moved to HSE06's gap, without excitons, local fields, phonons or spin–orbit coupling", "program": "dft", "known_error": "In our tests on 54 crystals with direct gaps over 1.2 eV, it missed the refractive index measured below the gap by 3% on average, while Abbe numbers were about a quarter too high, and absorption near the edge was often only half the measured."}, "notes": ["If p, d or f levels of Pa form a band edge, spin–orbit coupling mixes them, which can brighten a weak or forbidden transition, though not one that parity forbids, and can shrink the spread between polarisations. r²SCAN misplaces the f levels of Pa, so the transitions from or to them are unreliable.", "The onsets share the error of HSE06's gap. In our three tests on gaps that end in an empty f level, HSE06 without spin–orbit coupling lay 0 to 1.1 eV above the measured optical gap.", "Coordinates of k are in the reciprocal axes of the conventional cell.", "The remaining notes are on the crystal's structure and ground state.", "Few compounds of Pa have been made, so a missing competing phase is likelier than usual.", "Where empty 5f levels set the gap, that in r²SCAN can be far narrower than a hybrid functional's, and we haven't tested it against measurement.", "With spin–orbit coupling a gap in r²SCAN is usually too narrow, so it needn't be nearer the real one than the gap without."], "caution": "Some of these results are doubtful; see the notes after them.", "structure": {"cell": {"a": 4.904, "c": 9.528}, "sites": [["Al", "2c", "1/3", "2/3", 0.25], ["Pa", "2b", 0, 0, 0], ["Ge", "2d", "2/3", "1/3", 0.25], ["O", "12i", 0.0016, 0.3588, 0.6401]], "relaxed_in": "r²SCAN", "starting_structure": "a calculated one from the Alexandria database"}, "values": {"refractive_index_at_long_wavelengths": 1.98, "electronic_permittivity": 3.91, "refractive_index_at_589_nm": 2.01, "refractive_index_at_589_nm_by_polarisation": {"across c": 2.01, "along c": 2.03}, "birefringence_at_long_wavelengths": 0.022, "birefringence_at_589_nm": 0.024, "abbe_number": 39, "onset_of_direct_absorption_at_1_per_μm_eV": 4.75, "onset_above_band_gap_eV": 0.18, "onset_of_direct_absorption_at_10_per_μm_eV": 5.42, "direct_absorption_at_589_nm_per_μm": 0, "efficiency_of_an_ideal_solar_cell_0.5_μm_thick_by_direct_absorption_percent": 0.0}, "ground_state": {"method": "r²SCAN", "program": "dft", "energy_above_hull_meV_per_atom": 6, "magnetic_order": "none"}, "notes_on_the_results": {"notes": ["Every transition is moved up by 1.52 eV, which makes the least direct gap 4.72 eV, as in HSE06. The band gap in HSE06 is 4.58 eV, and without phonons nothing is absorbed between the two.", "The transition across r²SCAN's least direct gap, at a point near k = (0.29, 0, 0), is forbidden or nearly so: its Kane energy 2|p|²/m is under 0.01 eV. The first transition at that point whose mean Kane energy is 1 eV or more lies 2.50 eV higher.", "Some polarisation reaches 1 per μm at 4.75 eV, and at 4.85 eV all of them do, a spread of 0.10 eV. By axis, it is first reached at 4.75 eV across c and 4.85 eV along c.", "Up to 12 eV, the mean ε₂, smoothed by 0.1 eV, has peaks of 4.3 at 7.5 eV and 3.7 at 10.4 eV.", "Spin–orbit coupling, which is left out, narrows the least direct gap by 0.15 eV, and may move the onsets by as much."]}, "run_times": {"this_property": ["HSE06 single point with band energies (18 atoms, 32 k-points, bands at 3 k-points): 43 s on 16 vCPUs (AMD EPYC).", "r²SCAN single point with independent-particle optics (18 atoms, 108 k-points, 137 bands, k·p interpolation between the k-points): 45 s on 4 vCPUs (AMD EPYC).", "r²SCAN single point with independent-particle optics (18 atoms, 108 k-points, 1 k-point for the optics, 51 empty bands): 15 s on 4 vCPUs (AMD EPYC).", "Together these used 15 vCPU-minutes."]}}